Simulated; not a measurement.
{"formula": "Hf2CrAl", "space_group": "P4/mmm", "property": "magnetic ground state among collinear orders", "method": {"name": "r²SCAN", "program": "dft", "known_error": "On metals of V to Ni other than oxides and halides in our tests, it told rightly whether a magnet has a net moment or is an antiferromagnet in 82 of 96, made strong magnets' net moments 14% too large on average, and gave moments to 13 of 22 that have no magnetic order. Its competing phases and elements may have used any of our builds. Put on one zero, their energies agreed within 0.13 meV per atom in nine of ten, but about one magnetic run in fifty ended in another state."}, "notes": ["The moments are spins alone, and a site's is that within a sphere whose radius is about 0.4 of its atom's shortest bond.", "The values with spin–orbit coupling rest on a further run, with no atom moved and the spins started along c. All the others leave it out.", "Moments that are too large can reverse the polarisation's sign, as they do in iron.", "r²SCAN puts the magnetic metals Cr, Fe and Co too low in energy beside many of their compounds, so one that has been made can seem unstable, most of all where that element is among its competing phases.", "In our tests r²SCAN made most magnetic metals' net moments too large, a few by over half. A weak moment can be several times too large, and even a large one may not be real."], "caution": "Some of these results are doubtful; see the notes after them.", "values": {"magnetic_order": "ferromagnetic", "kind_of_order_is_decided_in_this_method": false, "net_moment_μB_per_formula_unit": 0.73, "magnetisation_T": 0.12, "site_moments_μB": {"Hf": -0.13, "Cr": 1.14}, "spin_polarisation_at_fermi_level_percent": -72, "with_spin_orbit": {"sizes_of_spin_moments_μB": {"Cr": 1.14}, "net_spin_moment_μB_per_formula_unit": 0.72}, "without_it_on_the_same_k_points": {"sizes_of_spin_moments_μB": {"Cr": 1.14}, "net_spin_moment_μB_per_formula_unit": 0.72}, "list_of_orders": [{"order": "spins opposed in none of the Cr–Cr pairs at 3.29 Å and all at 6.51 Å", "energy_meV_per_magnetic_atom": -0.5}, {"order": "parallel spins", "energy_meV_per_magnetic_atom": 0}, {"order": "spins opposed in none of the Cr–Cr pairs at 3.29 Å and half at 6.51 Å", "energy_meV_per_magnetic_atom": 0.1}, {"order": "spins opposed in 1/4 of the Cr–Cr pairs at 3.29 Å and all at 6.51 Å", "energy_meV_per_magnetic_atom": 34}, {"order": "spins opposed in all of the Cr–Cr pairs at 3.29 Å and all at 6.51 Å (0.6 μB on Cr)", "energy_meV_per_magnetic_atom": 51}]}, "structure": {"cell": {"a": 3.295, "c": 6.505}, "sites": [["Hf", "2g", 0, 0, 0.2329], ["Cr", "1c", 0.5, 0.5, 0], ["Al", "1d", 0.5, 0.5, 0.5]], "relaxed_in": "r²SCAN", "starting_structure": "a calculated one from the Alexandria database"}, "ground_state": {"method": "r²SCAN", "program": "dft", "energy_above_hull_meV_per_atom": 121}, "notes_on_the_results": {"notes": ["By their coarse meshes of k-points, the list's energies can be several meV off.", "The polarisation is averaged over about 0.1 eV, and is negative since it favours the minority spin.", "The magnetic order is undecided, since the lowest states are too close to rank with confidence. One of them has opposed spins and no net moment, and the values are for another.", "No state is clearly lower than this one, of those found from 13 collinear starts. The list's distances and energies, per Cr, are from rougher runs with fewer k-points, on the structure relaxed from parallel spins. With the two compared states relaxed and with the full k-points, the best other state lies 2.0 meV per Cr higher. The list leaves out further states, from +37 up."]}}